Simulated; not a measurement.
{"formula": "CuScSn2S5", "space_group": "Cmc2_1", "property": "band gap under pressure", "method": {"name": "r²SCAN, from cells of slightly less and more volume with the shape and atoms relaxed, at 0 K", "program": "dft", "known_error": "In our tests of r²SCAN on nine mostly stiff crystals without moments, the gap's dE/d ln V was on average 1.0 eV from the measured one and its dE/dP 7 meV per GPa, though a soft crystal's error per GPa can be many times that."}, "notes": ["The slopes leave out spin–orbit coupling, which can change them.", "The remaining notes are on the crystal's structure and ground state.", "r²SCAN puts Cu's and Ag's filled d levels too high, so such a compound's gap is typically 0.6 to 1.1 eV too narrow, and can close."], "caution": "Some of these results are doubtful; see the notes after them.", "structure": {"cell": {"a": 3.697, "b": 16.913, "c": 12.879}, "sites": [["Cu", "4a", 0, 0.0802, 0], ["Sc", "4a", 0, 0.2968, 0.3698], ["Sn", "4a", 0, 0.3527, 0.0975], ["Sn", "4a", 0, 0.4395, 0.784], ["S", "4a", 0, 0.0221, 0.1571], ["S", "4a", 0, 0.1385, 0.3765], ["S", "4a", 0, 0.2091, 0.7237], ["S", "4a", 0, 0.2167, 1.001], ["S", "4a", 0, 0.4457, 0.402]], "relaxed_in": "r²SCAN", "starting_structure": "a calculated one from the Alexandria database"}, "values": {"gap_slope_with_pressure_meV_per_GPa": -15.6, "gap_slope_with_log_volume_eV": 0.79, "least_direct_gap_slope_with_log_volume_eV": -1.11, "hydrostatic_bulk_modulus_GPa": 50.6}, "ground_state": {"method": "r²SCAN", "program": "dft", "energy_above_hull_meV_per_atom": 81, "band_gap_eV": 0.34, "band_gap_with_spin_orbit_eV": 0.34, "magnetic_order": "none"}, "notes_on_the_results": {"notes": ["With 1% less and more volume (steps of 0.01 in ln V), and the shape and atoms relaxed, the pressure changes by +0.52 and −0.50 GPa, which is a bulk modulus of 50.6 GPa. Each 1% of volume changes a by 0.20%, b by 0.40% and c by 0.40%.", "The r²SCAN gap changes by −8 meV when squeezed and by +8 meV when stretched, so dE/d ln V is 0.79 eV and dE/dP is −15.6 meV per GPa.", "The least direct gap changes by +11 meV when squeezed and by −11 meV when stretched, so its dE/d ln V is −1.11 eV and its dE/dP is 22.0 meV per GPa.", "A slope of under 1 eV in the volume is within the method's error, so even its sign is unsure."]}, "run_times": {"this_property": ["r²SCAN relaxation in a fixed cell, 6 runs (18 atoms, 120 k-points): from 14 s (1 step) to 50 s (6 steps) on 16 vCPUs (AMD EPYC), summing to 3.6 min.", "r²SCAN single point with band energies, 3 runs (18 atoms, 81 k-points, bands at 57 k-points): 16 to 19 s each on 16 vCPUs (AMD EPYC), summing to 54 s.", "Together these used 72 vCPU-minutes."]}}